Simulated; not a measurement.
{"series": "Cu(CH3N(CH3)CH2C(CH3)O)(dmap)* → Cu(dmap)* + CH3N(CH3)CH2C(CH3)O* (dmap is 1-dimethylamino-2-propoxide, C5H12NO), on the clean faces of conductors", "what_changes": "the face", "about": "These values are gathered from the members' own records, and the series may have further members that aren't given here. A pair of members is compared in the methods that have both. The methods disagree on it if two put it in opposite orders, each by more than any stated margin, and it's otherwise too close to tell if one is within that margin. Signs are counted likewise. A percentage is null where the mean size is within the margin. Agreement between methods doesn't show that they're right.", "quantities": [{"quantity": "the reaction's energy, in eV", "methods_and_checks": ["Plane-wave PAW DFT. rev-vdW-DF2 made the structures and vibrations, from starts that learned potentials proposed, and r²SCAN+rVV10, optB88-vdW and RPBE are single points on those structures. optB88-vdW is close kin to rev-vdW-DF2, so their agreement shows little, and RPBE has no dispersion, so it binds large fragments too weakly. A star marks what is adsorbed. Each fragment is alone in its cell on a clean face, where a film that grows is crowded and rough. Energies are electronic, with no zero-point energy unless they say so. Against 9 binding energies of H, O and small molecules on Ru, Rh and Ir, derived from measurements, the mean absolute error was 0.33 eV (29% of the mean size) in rev-vdW-DF2, 0.49 (43%) in r²SCAN+rVV10, 0.33 (29%) in optB88-vdW and 0.29 (25%) in RPBE. In rev-vdW-DF2, all of them were too strong. RPBE's error is mostly that of NH₃ and two alkanes, which it binds too weakly or not at all. In rev-vdW-DF2, 7 differences between them of over 0.2 eV (0.61 on average) were 25% off, and 100% had the right sign. So rev-vdW-DF2 missed our pass mark (0.2 eV and 25%, with differences under 50% off and 85% right in sign). Trends between faces are barely tested. No measured case had a halogen, a precursor or a large ligand, or was on Mo or a compound. In all 26 whole reactions that were checked against tabulated enthalpies (of metal halides, carbonyls and RuO₄), all four methods put the way from the gaseous precursor to the film too far uphill, by a mean 1.6 to 1.9 eV a molecule (47% to 57% of the mean size). Their spread doesn't show this error, and how it's shared among the steps is unknown."], "members": [{"member": "Cu(111)", "rev-vdW-DF2": 0.1, "r²SCAN+rVV10": 0.0, "optB88-vdW": 0.13, "RPBE": 0.32}, {"member": "η₂-CuAl(001)", "rev-vdW-DF2": -1.11, "r²SCAN+rVV10": -1.03, "optB88-vdW": -1.13, "RPBE": -1.5}, {"member": "θ-CuAl₂(001)", "note": "Cu(CH3N(CH3)CH2C(CH3)O)(dmap)* is 0.19 eV higher in rev-vdW-DF2 in the lowest pose found with no bond past the usual limit.", "rev-vdW-DF2": -0.92, "r²SCAN+rVV10": -1.16, "optB88-vdW": -0.86, "RPBE": -1.01}, {"member": "θ-CuAl₂(101)", "rev-vdW-DF2": -1.3, "r²SCAN+rVV10": -1.4, "optB88-vdW": -1.2, "RPBE": -1.11}], "agreement": {"margin": 0.05, "all methods but RPBE": {"on_each_member's_sign": {"agree": 3, "disagree": 0, "too_close_to_tell": 1}, "on_each_pair's_order": {"agree": 5, "disagree": 1}}, "all methods": {"on_each_member's_sign": {"agree": 3, "disagree": 0, "too_close_to_tell": 1}, "on_each_pair's_order": {"agree": 4, "disagree": 2}}, "r²SCAN+rVV10 against rev-vdW-DF2": {"on_each_member's_sign": {"agree": 3, "disagree": 0, "too_close_to_tell": 1}, "on_each_pair's_order": {"agree": 5, "disagree": 1}, "mean_difference": -0.09, "mean_absolute_difference_as_percent_of_the_mean_size": 15.2, "mean_absolute_difference_in_changes_between_members_as_percent_of_their_mean_size": 21.9}, "optB88-vdW against rev-vdW-DF2": {"on_each_member's_sign": {"agree": 4, "disagree": 0}, "on_each_pair's_order": {"agree": 6, "disagree": 0}, "mean_difference": 0.0425, "mean_absolute_difference_as_percent_of_the_mean_size": 6.1, "mean_absolute_difference_in_changes_between_members_as_percent_of_their_mean_size": 8.9}, "RPBE against rev-vdW-DF2": {"on_each_member's_sign": {"agree": 4, "disagree": 0}, "on_each_pair's_order": {"agree": 5, "disagree": 1}, "mean_difference": -0.0175, "mean_absolute_difference_as_percent_of_the_mean_size": 25.9, "mean_absolute_difference_in_changes_between_members_as_percent_of_their_mean_size": 48.1}}}, {"quantity": "the barrier, as the rise from the reactants to the highest of them, the top and the products, in eV", "methods_and_checks": ["Plane-wave PAW DFT. rev-vdW-DF2 made the structures and vibrations, from starts that learned potentials proposed, and r²SCAN+rVV10, optB88-vdW and RPBE are single points on those structures. optB88-vdW is close kin to rev-vdW-DF2, so their agreement shows little, and RPBE has no dispersion, so it binds large fragments too weakly. A star marks what is adsorbed. Each fragment is alone in its cell on a clean face, where a film that grows is crowded and rough. Energies are electronic, with no zero-point energy unless they say so. Against 15 barriers of small molecules on Ru, Rh, Ir and NiAl, derived from measurements (three are those of functionals that match molecular beams, one of them RPBE), the mean absolute error was 0.41 eV (46% of the mean size) in rev-vdW-DF2, 0.50 (55%) in r²SCAN+rVV10, 0.35 (39%) in optB88-vdW and 0.16 (18%) in RPBE. On average rev-vdW-DF2 put the 7 from the gas 0.56 eV (77%) too low, the 5 splittings on the surface 0.29 eV (31%) too low and the 3 recombinations 0.28 eV (22%) too high. In rev-vdW-DF2, 29 differences between them of over 0.2 eV (0.87 on average) were 58% off, and 86% had the right sign. So rev-vdW-DF2 missed our pass mark (0.2 eV and 25%, with differences under 50% off and 85% right in sign). RPBE met it. Trends between faces are barely tested. No measured case had a halogen, a precursor or a large ligand, or was on Mo or a silicide. In all 26 whole reactions that were checked against tabulated enthalpies (of metal halides, carbonyls and RuO₄), all four methods put the way from the gaseous precursor to the film too far uphill, by a mean 1.6 to 1.9 eV a molecule (47% to 57% of the mean size). Their spread doesn't show this error, and how it's shared among the steps is unknown."], "members": [{"member": "Cu(111)", "note": "In DFT a rough band between a minimum of the reactants and one of the products showed no saddle above both, so the top is the highest minimum on it.", "rev-vdW-DF2": 0.14, "r²SCAN+rVV10": 0.1, "optB88-vdW": 0.13, "RPBE": 0.37}, {"member": "η₂-CuAl(001)", "note": "On a rigid slab the saddle has no imaginary mode, so its lowest one is left out of the rates.", "rev-vdW-DF2": 0.81, "r²SCAN+rVV10": 0.88, "optB88-vdW": 0.85, "RPBE": 0.72}, {"member": "θ-CuAl₂(001)", "note": "Cu(CH3N(CH3)CH2C(CH3)O)(dmap)* is 0.19 eV higher in rev-vdW-DF2 in the lowest pose found with no bond past the usual limit. ", "rev-vdW-DF2": 0.46, "r²SCAN+rVV10": 0.29, "optB88-vdW": 0.51, "RPBE": 0.62}, {"member": "θ-CuAl₂(101)", "note": "In DFT a rough band between a minimum of the reactants and one of the products showed no saddle above both, so the top is the highest minimum on it.", "rev-vdW-DF2": 0.0, "r²SCAN+rVV10": 0.0, "optB88-vdW": 0.0, "RPBE": 0.01}], "agreement": {"margin": 0.05, "all methods but RPBE": {"on_each_member's_sign": {"agree": 3, "disagree": 0, "too_close_to_tell": 1}, "on_each_pair's_order": {"agree": 6, "disagree": 0}}, "all methods": {"on_each_member's_sign": {"agree": 3, "disagree": 0, "too_close_to_tell": 1}, "on_each_pair's_order": {"agree": 6, "disagree": 0}}, "r²SCAN+rVV10 against rev-vdW-DF2": {"on_each_member's_sign": {"agree": 3, "disagree": 0, "too_close_to_tell": 1}, "on_each_pair's_order": {"agree": 6, "disagree": 0}, "mean_difference": -0.035, "mean_absolute_difference_as_percent_of_the_mean_size": 19.9, "mean_absolute_difference_in_changes_between_members_as_percent_of_their_mean_size": 27.6}, "optB88-vdW against rev-vdW-DF2": {"on_each_member's_sign": {"agree": 3, "disagree": 0, "too_close_to_tell": 1}, "on_each_pair's_order": {"agree": 6, "disagree": 0}, "mean_difference": 0.02, "mean_absolute_difference_as_percent_of_the_mean_size": 7.1, "mean_absolute_difference_in_changes_between_members_as_percent_of_their_mean_size": 8.0}, "RPBE against rev-vdW-DF2": {"on_each_member's_sign": {"agree": 3, "disagree": 0, "too_close_to_tell": 1}, "on_each_pair's_order": {"agree": 6, "disagree": 0}, "mean_difference": 0.0775, "mean_absolute_difference_as_percent_of_the_mean_size": 34.8, "mean_absolute_difference_in_changes_between_members_as_percent_of_their_mean_size": 40.4}}}]}